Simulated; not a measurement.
{"formula": "SrPbMnBr6", "space_group": "P-31c", "property": "effective masses", "method": {"name": "r²SCAN+U+rVV10 without spin–orbit coupling or phonons, as the bare bands' conductivity masses, averaged over each edge's carriers at 300 K", "program": "The DFT code and BoltzTraP2 26.3.1"}, "notes": ["A carrier's mass is the harmonic mean over directions.", "The distance to the next band is the least at one k-point, among the states within 0.1 eV of the edge.", "Spin–orbit coupling on its heavy atoms can change the masses markedly.", "The moments are held in their order, which a real crystal may have lost at 300 K. Another order, even of nearly the same energy, can halve or double a heavy mass.", "These masses can depend strongly on the U, and with the same U two codes differed by a quarter in one of our tests. Real carriers in such a crystal may hop as small polarons, which are left out.", "The remaining notes are on the crystal's structure and ground state.", "In our tests on five chlorides and bromides, the gap in r²SCAN with a U was up to 1.5 eV too narrow.", "With spin–orbit coupling a gap in r²SCAN+U+rVV10 is usually too narrow, so it needn't be nearer the real one than the gap without.", "r²SCAN+U+rVV10 can choose the wrong magnetic order, or give one to a crystal that really has none."], "caution": "Some of these results are doubtful; see the notes after them.", "values": {"electron_mass_mₑ": 0.72, "electron_masses_by_direction_mₑ": {"in the ab plane": 0.81, "along c": 0.59}, "electron_density_of_states_mass_mₑ": 1.1, "effective_density_of_conduction_states_at_300_K_per_cm3": 2.8e+19, "conduction_bottom_at": "H", "distance_to_the_next_conduction_band_of_its_spin_eV": 0.27, "hole_mass_mₑ": 3.7, "hole_masses_by_direction_mₑ": {"in the ab plane": 2.6, "along c": 23}, "hole_density_of_states_mass_mₑ": 4.5, "effective_density_of_valence_states_at_300_K_per_cm3": 2.4e+20, "valence_top_at": "H", "distance_to_the_next_valence_band_of_its_spin_eV": 0.2}, "structure": {"cell": {"a": 7.315, "c": 12.768}, "sites": [["Sr", "2c", "1/3", "2/3", 0.25], ["Pb", "2b", 0, 0, 0], ["Mn", "2d", "2/3", "1/3", 0.25], ["Br", "12i", 0.0344, 0.3663, 0.6265]], "relaxed_in": "r²SCAN+U+rVV10 (U = 1.7 eV on Mn)", "starting_structure": "a calculated one from the Alexandria database"}, "ground_state": {"method": "r²SCAN+U+rVV10", "program": "dft", "energy_above_hull_meV_per_atom": 56, "magnetic_order": "antiferromagnetic"}, "notes_on_the_results": {"notes": ["The remaining notes are on the crystal's structure and ground state.", "The spins lie 7.3 Å or more apart and hardly couple, so they would be paramagnetic at all but the lowest temperatures."], "on_the_method": {"known_error": "We have no test on magnets or on bands as narrow as its holes', whose masses depend strongly on the functional and the U, and whose real carriers often hop as small polarons."}}, "run_times": {"this_property": ["r²SCAN+U+rVV10 single point with band energies, 6 runs (18 atoms, 75 k-points, spin-polarised): from 18 s (bands at 2 k-points) to 3.1 min (bands at 320 k-points) on 16 vCPUs (Intel Xeon), summing to 9.8 min.", "BoltzTraP2, band interpolation and Boltzmann transport (18 atoms, 16 bands, 199 irreducible k-points): 5 s on 4 vCPUs (AMD EPYC).", "Together these used 2.6 vCPU-hours."]}}